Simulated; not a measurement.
{"formula": "Mo3SnN", "space_group": "Pm-3m", "property": "orbital make-up of the electronic states", "method": {"name": "r²SCAN, with Löwdin's projections of the states", "program": "our DFT code", "known_error": "In our tests on 61 crystals, our DFT code and VASP agreed within 0.05 eV on a centre and 1 point on a share nine times in ten, but another choice of orbitals often changes a share by 10 to 60% of itself, and typically moves a centre by 0.1 eV, or by 0.3 for an early metal's d and 0.7 for a metal's p."}, "notes": ["Our DFT code projects the states on free atoms' orbitals, made orthogonal by Löwdin's method, and our own script averages over energy, so counts and shares are approximate.", "A shell's centre is the mean energy of the middle 80% of its filled states, over all its element's atoms, and its marks are the means around their 10% and 90% points. Its count includes its share of the bonds, so a formally empty shell has one too.", "What a shell has below the lowest energy that is counted, as in the 2s bands of N, O and F, is left out, so its count can be short.", "Energies are from the Fermi level, and states are counted down to −12 eV, or −17 for Sn 5s. A shell may have gaps between its marks, so its centre is a mean and needn't be a level. Weight in a distant band can pull a mark far out, and the centre too.", "Densities of states are of both spins, and are converged to about 5%, except beside narrow peaks and in dips. Those at the Fermi level are averaged over about 0.1 eV, so beside a steep edge they take in its tail.", "The rest of the states lies in shells that aren't named, such as most elements' outer s, or in no orbital, as between the atoms. Most metals' empty p shells aren't projected on, so their neighbours' counts and shares take in part of that weight.", "These states are calculated without spin–orbit coupling, which would split Sn 5p."], "structure": {"cell": {"a": 4.164}, "sites": [["Mo", "3c", 0, 0.5, 0.5], ["Sn", "1a", 0, 0, 0], ["N", "1b", 0.5, 0.5, 0.5]], "relaxed_in": "r²SCAN", "starting_structure": "a calculated one from the Open Quantum Materials Database"}, "values": {"filled_shells": {"Mo 4d": {"electrons_per_atom": 5.1, "centre_eV": -2.93, "lower_mark_eV": -6.9, "upper_mark_eV": -0.7}, "Sn 5s": {"electrons_per_atom": 1.2, "centre_eV": -9.17, "lower_mark_eV": -9.9, "upper_mark_eV": -6.7}, "Sn 5p": {"electrons_per_atom": 2.7, "centre_eV": -4.17, "lower_mark_eV": -5.8, "upper_mark_eV": -1.5}, "N 2p": {"electrons_per_atom": 4.0, "centre_eV": -6.69, "lower_mark_eV": -8.3, "upper_mark_eV": -3.7}}, "states_at_the_fermi_level_per_eV_per_atom": 0.53, "mean_states_per_eV_per_atom_in_ranges_from_the_fermi_level": {"−1.5 to 0 eV": 0.69, "−0.3 to 0 eV": 0.39, "0 to 0.3 eV": 0.79, "0 to 1.5 eV": 0.82}, "shares_at_the_fermi_level_percent": {"Mo 4d": 92, "Sn 5p": 2, "N 2p": 1, "the rest": 5}, "states_at_the_fermi_level_per_eV_per_atom_of_its_element": {"Mo 4d": 0.82, "Sn 5s": 0.002, "Sn 5p": 0.045, "N 2p": 0.027}}, "ground_state": {"method": "r²SCAN", "program": "our DFT code", "energy_above_hull_meV_per_atom": 131, "magnetic_order": "none"}, "notes_on_the_results": {"notes": ["Within 1.5 eV of the Fermi level the density of states, per eV and atom and averaged over about 0.1 eV, is highest (1.81) at the lower end of that range. Within 1.5 eV of the Fermi level it is lowest (0.37) at −0.15 eV."]}, "run_times": {"this_property": ["Our DFT code, r²SCAN single point with density of states (5 atoms, 9×9×9 k-mesh, 16×16×16 k-mesh for the density of states): 13 s on 4 vCPUs (Intel Xeon)."]}}